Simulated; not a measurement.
{"film": "amorphous InGaZnO₄", "defect": "one added H", "method": "Plane-wave PAW DFT in VASP 6.6.1, with the potentials In_d, Ga_d_GW, Zn, O and H, at 450 eV, in a periodic amorphous cell of about 72 metal atoms, made self-consistent at the one k-point (¼, ¼, ¼). Each run begins with a rough one in PBEsol, which in a charged cell gives a BRMIX warning, as it starts from neutral atoms. Every run is a single point at a structure that r²SCAN relaxed in our DFT code, in a cell that a learned potential had quenched. A defect's structure is a minimum from a search about one site. It needn't be the lowest there, nor its charge the stable one. The cell has one defect for about 100 O, and a uniform background cancels any charge. Its O are matched to the perfect film's by the least movement, which also names any vacant site, and a distance from the defect is from the nearest of that site and its H. r²SCAN and LAK are meta-GGAs, and HSE06 is a screened hybrid. A quadrupole coupling, as NMR sees it, is C_Q = eQV_zz/h, where V_zz is the largest principal value in size of the electric field gradient at the nucleus, with the atoms at rest and no spin. η is that tensor's asymmetry, from 0 to 1, and near 1 the sign of C_Q means little. Q is 2.85783 for ²H, −25.58 for ¹⁷O, 772 for ¹¹⁵In, 107 for ⁷¹Ga and 122 for ⁶⁷Zn, in mb (Pyykkö, Mol. Phys. 116, 1328, 2018), the last good to 8%. The cores are frozen, so their polarisation is left out. The atoms described are any H, any hydroxyl's O, the nearest metal to any H on metal and, where electrons are trapped, the nearby metal or pair of metals whose spheres gain most s electrons in r²SCAN. Beside an H, those must also match the metals that hold the electrons in our DFT code. If that leaves no O or no metal, the most changed one is added, which is that within 4 Å whose 1s level the defect moves most, up or down. In, Ga and Zn count as bonded to O within 2.65, 2.35 and 2.5 Å, and to H within 2.45, 2.2 and 2.25, and H to O within 1.3.", "film's_making": "The film is modelled by 8 cubic, periodic and stoichiometric cells of 168 atoms, with no surface and no hydrogen of their own. A learned potential cooled each from a melt, at 10 K/ps from 1,900 to 700 K, at no pressure. r²SCAN relaxed the cells to zero pressure, though a cube keeps a shear stress of about 1 GPa, and aged them: it put a vacancy (neutral, and +2) or a proton at each O, or a hydride beside each metal atom, relaxed, undid that and relaxed again, and kept any form that was over 0.04 eV lower with no O–O or metal–metal bond. A wider search can still find lower ones. A sputtered or ALD film isn't made so, and its structure may differ.", "known_errors": "Against PySCF's r²SCAN with all electrons in 11 small molecules, the gradients at In, Ga and Zn were on average 10 to 12% too small with the usual potentials, and 2 to 4% with semicore ones, which free the next s and p shells. With either they were about 4% too small at O, and 3% too large at H. In four cells of amorphous InGaZnO₄, semicore potentials raised In's by 10%, Ga's by 9% and Zn's by 4%. No value here is corrected for that. In five defects' cells with the usual potentials, a cutoff of 600 eV or four k-points moved an element's in r²SCAN by under 1% on average. No larger cell was tried, and no second code has repeated a film.", "lab_check": "Against seven measured couplings of Zn, Ga and O in crystalline oxides and hydroxides, r²SCAN's median miss was 20%, which misses our bar of 15%, LAK's 20% and HSE06's 18%. r²SCAN's were 20 to 26% too small at three Ga, 43% at the one Zn, and up to 17% too large at three O. With semicore potentials, which we tried afterwards, its median miss was 18%. We found none at In or H, or in a film.", "series": "Quadrupole couplings: added H atoms in amorphous InGaZnO₄", "cell": {"name": "cell 5, site 89", "atoms_with_no_defect": "In24 Ga24 Zn24 O96", "side_Å": 12.84, "film's_density_g/cm³": 5.84}, "charge": "+1", "hydrogen_is": "a hydroxyl", "atoms_within_4_Å_of_the_defect_or_described_below,_by_their_numbers_in_this_cell,_xyz_in_Å": "H 168: 0.00 0.00 0.00; O 89: -0.91 0.16 0.35; O 164: 1.79 0.05 -0.58; Zn 61: 1.84 1.09 1.13; Zn 54: -1.26 2.16 0.10; Zn 57: -1.06 -0.60 2.29; In 19: -2.37 -1.28 -0.29; O 81: 0.91 0.18 2.57; O 99: 0.52 2.63 0.68; O 88: -1.00 -1.15 -2.35; Zn 56: 0.19 0.22 -2.90; O 82: -1.08 -2.99 -0.39; Ga 37: -0.02 -2.67 -1.86; In 16: 2.85 -1.68 -0.17; O 85: 1.19 2.04 -2.49; Zn 64: 0.15 -3.38 1.09; O 154: 1.73 -2.81 -1.48; Zn 66: 2.74 0.66 -2.28; O 78: -0.63 -2.46 2.60; O 160: 2.00 -2.71 1.44; O 94: -3.60 0.67 -0.41; O 115: -3.24 -1.19 1.64; Zn 68: 2.10 -1.26 2.96; In 4: 1.84 3.35 -0.82", "about_this_form": ["The film doesn't go back once this defect is undone, so its changes include a lasting rearrangement."], "nuclei": [{"nucleus": "²H of atom 168", "is": "a hydroxyl's H", "neighbours_(and_how_many_O_each_metal_has)": "nearest O at 0.987 and 1.88 Å; its O has Zn at 2.04 Å (4 O), Zn at 2.09 Å (5 O), In at 2.15 Å (6 O)", "C_Q_MHz": {"r²SCAN": 0.226, "LAK": 0.225, "HSE06": 0.227}, "η": {"r²SCAN": 0.03, "LAK": 0.03, "HSE06": 0.03}}, {"nucleus": "¹⁷O of atom 89", "is": "a hydroxyl's O", "neighbours_(and_how_many_O_each_metal_has)": "Zn at 2.04 Å (4 O), Zn at 2.09 Å (5 O), In at 2.15 Å (6 O); H at 0.987 Å", "from_the_defect_Å": 0.99, "in_the_perfect_film": "Zn at 1.95 Å (4 O), Zn at 1.99 Å (5 O), Zn at 2.07 Å (4 O), In at 2.08 Å (5 O)", "moved_from_there_Å": 0.77, "in_the_perfect_film_in_r²SCAN": {"C_Q_MHz": 2.23, "η": 0.99}, "C_Q_MHz": {"r²SCAN": -5.14, "LAK": -5.41, "HSE06": -5.19}, "η": {"r²SCAN": 0.62, "LAK": 0.56, "HSE06": 0.61}}, {"nucleus": "⁶⁷Zn of atom 57", "is": "the most changed metal within 4 Å", "neighbours": "O at 1.91, 1.93, 2.09, 2.14 and 2.35 Å; nearest metal In at 2.96 Å", "from_the_defect_Å": 2.59, "in_the_perfect_film": "O at 1.88, 1.91, 2.03 and 2.20 Å; nearest metal Ga at 2.88 Å", "moved_from_there_Å": 0.68, "in_the_perfect_film_in_r²SCAN": {"C_Q_MHz": 33.4, "η": 0.87}, "C_Q_MHz": {"r²SCAN": 15.9, "LAK": 16.0, "HSE06": 16.4}, "η": {"r²SCAN": 0.93, "LAK": 0.93, "HSE06": 0.95}}], "other_atoms_within_4_Å": {"columns": "the atom (and its neighbours), its distance from the defect in Å, C_Q in MHz in the perfect film in r²SCAN, the same here in r²SCAN, LAK and HSE06, and η here in r²SCAN", "rows": ["O 164 (InZn2, was InZn3) 1.88 4.08 2.87 2.65 3.06 0.32", "Zn 61 (4 O) 2.42 18.9 -18.4 -18.8 -19.2 0.56", "Zn 54 (4 O) 2.50 -18.2 -18.7 -19.0 -19.4 0.40", "In 19 (6 O, was 5 O) 2.71 114 190 187 200 0.54", "O 81 (InZn3) 2.73 3.47 -2.49 -2.32 -2.65 0.80", "O 99 (InZn3) 2.76 0.94 2.22 2.17 2.27 0.20", "O 88 (In2GaZn, was InGaZn2) 2.80 2.71 3.00 2.84 3.07 0.45", "Zn 56 (4 O, was 5 O) 2.92 19.3 21.9 22.3 22.4 0.82", "O 82 (InGaZn) 3.21 3.64 -2.70 -2.59 -2.84 0.92", "Ga 37 (4 O) 3.25 14.7 16.3 16.3 16.8 0.86", "In 16 (5 O) 3.31 195 181 179 188 0.53", "O 85 (InGaZn2) 3.43 -2.88 3.66 3.42 3.85 0.82", "Zn 64 (4 O) 3.55 -8.3 -10.7 -11.0 -11.1 0.86", "O 154 (In2Ga) 3.62 -4.45 -4.71 -4.49 -4.87 0.88", "Zn 66 (5 O) 3.63 11.1 -9.6 -9.9 -10.1 0.44", "O 78 (GaZn2) 3.63 4.03 3.91 3.61 4.07 0.78", "O 160 (In2Zn2) 3.66 -3.28 -3.22 -3.07 -3.38 0.91", "O 94 (In3Ga) 3.69 -3.22 -3.00 -2.88 -3.08 0.27", "O 115 (In2Zn2) 3.82 2.08 2.00 1.93 2.03 0.68", "Zn 68 (4 O) 3.84 24.2 -26.8 -27.0 -28.0 0.77", "In 4 (6 O) 3.91 99 -170 -168 -179 0.58"]}, "run_times": ["r²SCAN ground state, with core levels and field gradients, in VASP, 2 runs (168 to 169 atoms): 502 to 1,116 s each on 16 vCPUs (AMD EPYC).", "LAK ground state, with core levels and field gradients, in VASP (169 atoms): 917 s on 16 vCPUs (AMD EPYC).", "HSE06 ground state, with core levels and field gradients, in VASP (169 atoms): 1,920 s on 16 vCPUs (Intel Xeon)."]}